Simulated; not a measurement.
{"material": "amorphous Zr₀.₇Hf₀.₃O₁.₂₂N₀.₅₂ on 4H-SiC", "family": "amorphous insulators on GaN and silicon carbide", "design": {"channel": "4H-SiC", "host": "Zr", "guest": "Hf", "share": 0.3, "nitrogen": 0.3}, "what": "one periodic stack of partly crystallised Zr₀.₇Hf₀.₃O₁.₂₂N₀.₅₂ and 4H-SiC(0001), with two interfaces", "formula": "Hf11Zr25C120H24N22O51Si120", "method": "Quenched from the melt with the learned potential PET-MAD, and partly relaxed in r²SCAN with the channel's inner planes held. The barriers use this stack's line-up, HSE06 edges for the channel, and dielectric-dependent PBE0 edges for the vibrating glass. The channel is two mirrored halves, whose backs are capped with hydrogen and face each other across a gap.", "check_against_measurements": {"summary": "Barriers for holes were compared with 18 photoemission values from three groups, mostly of simple oxides on GaN. A change of insulator within one group's values was 0.63 eV off, against 1.03 eV for predicting no change, but among the metal oxides alone it was hardly better than predicting no change. Barriers for electrons failed the same check (1.6 eV off, no better than no change), and oxynitrides, the interface's own dipole and the other properties are unchecked.", "properties": {"barrier for holes": {"bar": "missed, with an error in a change of 0.63 eV, where 0.5 was allowed and predicting no change gives 1.03", "least_change_taken_as_resolved": "0.65 eV"}}, "failed": {"barrier for electrons": "an error in a change of 1.63 eV, against a bar of 0.50 and 1.60 for predicting no change"}}, "known_limit": "Against 12 measured cases on GaN and SiC, ten of this method's conduction edges were within about 0.8 eV, as often high as low. MgO's was about 3 eV too low, and that of an oxide of Al and Ti 1.5 eV too high. So a change in the barrier for electrons between insulators was no better than predicting none.", "caveats": ["By our own rule, a cell is partly crystallised if its cations' strongest Bragg peak is over half a perfect crystal's. Glassy ones have 0.15 to 0.4 of it, and some lie between.", "The hybrid's gaps of these glasses can miss those of real films by about 2 eV either way. Silica's is 9.9 eV against a measured 8.9 (Afanas'ev and Stesmans, 2000), and MgO's barriers on GaN are 2.3 eV for holes and 0.1 for electrons, against a measured 1.2 and 2.8 (Supardan and colleagues, 2019)."], "quench_ps": 13.8, "partly_crystallised": true, "strongest_bragg_peak_of_the_cations": 0.609, "barriers_ev": {"electrons": -0.37, "holes": 1.061}, "r2scan_gap_at_one_k_point_ev": 2.077, "largest_force_left_ev_angstrom": 0.061, "structure_from_learned_potential": {"lattice_angstrom": [[9.228, 5.328, 0.0], [-9.228, 5.328, 0.0], [0.0, 0.0, 43.882]], "sites_fractional": [["Si", 0.9998, 0.4975, 0.6247], ["Si", 0.1676, 0.8317, 0.6256], ["Si", 0.9961, 0.9991, 0.6233], ["Si", 0.1614, 0.3288, 0.6255], ["Si", 0.3321, 0.6644, 0.6229], ["Si", 0.3331, 0.1679, 0.6247], ["Si", 0.4991, 0.4966, 0.6242], ["Si", 0.6648, 0.8322, 0.6248], ["Si", 0.497, 0.9989, 0.6241], ["Si", 0.667, 0.3356, 0.6257], ["Si", 0.8336, 0.6671, 0.625], ["Si", 0.8272, 0.1632, 0.626], ["C", 0.165, 0.6648, 0.6101], ["C", 0.3305, 0.999, 0.6105], ["C", 0.1643, 0.1656, 0.6103], ["C", 0.3305, 0.4954, 0.6106], ["C", 0.4994, 0.8321, 0.6099], ["C", 0.5009, 0.3328, 0.61], ["C", 0.6663, 0.6659, 0.6108], ["C", 0.8296, 0.9987, 0.6101], ["C", 0.6647, 0.1679, 0.6107], ["C", 0.8342, 0.5008, 0.611], ["C", 0.0002, 0.8327, 0.611], ["C", 0.9965, 0.3299, 0.6111], ["Si", 0.1662, 0.6664, 0.5671], ["Si", 0.3326, 0.9998, 0.5674], ["Si", 0.1663, 0.1668, 0.5672], ["Si", 0.3325, 0.4986, 0.5673], ["Si", 0.5002, 0.8333, 0.567], ["Si", 0.5004, 0.3331, 0.5672], ["Si", 0.6667, 0.6666, 0.5673], ["Si", 0.8323, 1.0, 0.5672], ["Si", 0.6664, 0.1672, 0.5676], ["Si", 0.8333, 0.5001, 0.5675], ["Si", 0.0002, 0.8331, 0.5674], ["Si", 0.9993, 0.3325, 0.5676], ["C", 0.1667, 0.5, 0.5529], ["C", 0.3333, 0.8333, 0.5529], ["C", 0.1667, 1.0, 0.5529], ["C", 0.3333, 0.3333, 0.5529], ["C", 0.5, 0.6667, 0.5529], ["C", 0.5, 0.1667, 0.5529], ["C", 0.6667, 0.5, 0.5529], ["C", 0.8333, 0.8333, 0.5529], ["C", 0.6667, 1.0, 0.5529], ["C", 0.8333, 0.3333, 0.5529], ["C", 0.0, 0.6667, 0.5529], ["C", 0.0, 0.1667, 0.5529], ["Si", 0.1667, 0.5, 0.5097], ["Si", 0.3333, 0.8333, 0.5097], ["Si", 0.1667, 1.0, 0.5097], ["Si", 0.3333, 0.3333, 0.5097], ["Si", 0.5, 0.6667, 0.5097], ["Si", 0.5, 0.1667, 0.5097], ["Si", 0.6667, 0.5, 0.5097], ["Si", 0.8333, 0.8333, 0.5097], ["Si", 0.6667, 1.0, 0.5097], ["Si", 0.8333, 0.3333, 0.5097], ["Si", 0.0, 0.6667, 0.5097], ["Si", 0.0, 0.1667, 0.5097], ["C", 0.1667, 0.6667, 0.4954], ["C", 0.3333, 0.0, 0.4954], ["C", 0.1667, 0.1667, 0.4954], ["C", 0.3333, 0.5, 0.4954], ["C", 0.5, 0.8333, 0.4954], ["C", 0.5, 0.3333, 0.4954], ["C", 0.6667, 0.6667, 0.4954], ["C", 0.8333, 0.0, 0.4954], ["C", 0.6667, 0.1667, 0.4954], ["C", 0.8333, 0.5, 0.4954], ["C", 0.0, 0.8333, 0.4954], ["C", 0.0, 0.3333, 0.4954], ["Si", 0.1667, 0.6667, 0.4523], ["Si", 0.3333, 0.0, 0.4523], ["Si", 0.1667, 0.1667, 0.4523], ["Si", 0.3333, 0.5, 0.4523], ["Si", 0.5, 0.8333, 0.4523], ["Si", 0.5, 0.3333, 0.4523], ["Si", 0.6667, 0.6667, 0.4523], ["Si", 0.8333, 0.0, 0.4523], ["Si", 0.6667, 0.1667, 0.4523], ["Si", 0.8333, 0.5, 0.4523], ["Si", 0.0, 0.8333, 0.4523], ["Si", 0.0, 0.3333, 0.4523], ["C", 1.0, 0.5, 0.4381], ["C", 0.1667, 0.8333, 0.4381], ["C", 0.0, 0.0, 0.4381], ["C", 0.1667, 0.3333, 0.4381], ["C", 0.3333, 0.6667, 0.4381], ["C", 0.3333, 0.1667, 0.4381], ["C", 0.5, 0.5, 0.4381], ["C", 0.6667, 0.8333, 0.4381], ["C", 0.5, 1.0, 0.4381], ["C", 0.6667, 0.3333, 0.4381], ["C", 0.8333, 0.6667, 0.4381], ["C", 0.8333, 0.1667, 0.4381], ["Si", 1.0, 0.5, 0.395], ["Si", 0.1667, 0.8333, 0.395], ["Si", 0.0, 0.0, 0.395], ["Si", 0.1667, 0.3333, 0.395], ["Si", 0.3333, 0.6667, 0.395], ["Si", 0.3333, 0.1667, 0.395], ["Si", 0.5, 0.5, 0.395], ["Si", 0.6667, 0.8333, 0.395], ["Si", 0.5, 1.0, 0.395], ["Si", 0.6667, 0.3333, 0.395], ["Si", 0.8333, 0.6667, 0.395], ["Si", 0.8333, 0.1667, 0.395], ["C", 0.1667, 0.6667, 0.3806], ["C", 0.3333, 0.0, 0.3806], ["C", 0.1667, 0.1667, 0.3806], ["C", 0.3333, 0.5, 0.3806], ["C", 0.5, 0.8333, 0.3806], ["C", 0.5, 0.3333, 0.3806], ["C", 0.6667, 0.6667, 0.3806], ["C", 0.8333, 0.0, 0.3806], ["C", 0.6667, 0.1667, 0.3806], ["C", 0.8333, 0.5, 0.3806], ["C", 0.0, 0.8333, 0.3806], ["C", 0.0, 0.3333, 0.3806], ["H", 0.1667, 0.6667, 0.3562], ["H", 0.3333, 0.0, 0.3562], ["H", 0.1667, 0.1667, 0.3562], ["H", 0.3333, 0.5, 0.3562], ["H", 0.5, 0.8333, 0.3562], ["H", 0.5, 0.3333, 0.3562], ["H", 0.6667, 0.6667, 0.3562], ["H", 0.8333, 0.0, 0.3562], ["H", 0.6667, 0.1667, 0.3562], ["H", 0.8333, 0.5, 0.3562], ["H", 0.0, 0.8333, 0.3562], ["H", 0.0, 0.3333, 0.3562], ["Si", 0.0038, 0.506, 0.9975], ["Si", 0.1693, 0.8408, 0.9995], ["Si", 0.0017, 0.0025, 0.9998], ["Si", 0.1677, 0.3353, 0.9982], ["Si", 0.3316, 0.6716, 1.0], ["Si", 0.3348, 0.1702, 0.9982], ["Si", 0.5013, 0.5012, 0.0009], ["Si", 0.6682, 0.8348, 0.9989], ["Si", 0.4991, 0.0033, 0.0006], ["Si", 0.6684, 0.3377, 0.9994], ["Si", 0.8352, 0.6663, 0.0033], ["Si", 0.837, 0.1729, 0.0009], ["C", 0.1666, 0.6701, 0.014], ["C", 0.3359, 0.0061, 0.0144], ["C", 0.1681, 0.1699, 0.0136], ["C", 0.3336, 0.5031, 0.0133], ["C", 0.5011, 0.8355, 0.0135], ["C", 0.5016, 0.3353, 0.014], ["C", 0.667, 0.6689, 0.0145], ["C", 0.8338, 0.0029, 0.0138], ["C", 0.6682, 0.1706, 0.0138], ["C", 0.836, 0.4995, 0.0145], ["C", 0.0004, 0.8363, 0.015], ["C", 0.0036, 0.3387, 0.0133], ["Si", 0.1664, 0.6669, 0.057], ["Si", 0.3337, 0.0013, 0.0572], ["Si", 0.167, 0.1673, 0.0568], ["Si", 0.3328, 0.5002, 0.057], ["Si", 0.5, 0.8335, 0.0571], ["Si", 0.5001, 0.3332, 0.0572], ["Si", 0.6664, 0.6673, 0.0577], ["Si", 0.8334, 0.0004, 0.0572], ["Si", 0.6668, 0.1676, 0.0573], ["Si", 0.8342, 0.4994, 0.0575], ["Si", 0.0006, 0.8343, 0.0576], ["Si", 0.001, 0.3346, 0.0569], ["C", 0.1667, 0.5, 0.0716], ["C", 0.3333, 0.8333, 0.0716], ["C", 0.1667, 1.0, 0.0716], ["C", 0.3333, 0.3333, 0.0716], ["C", 0.5, 0.6667, 0.0716], ["C", 0.5, 0.1667, 0.0716], ["C", 0.6667, 0.5, 0.0716], ["C", 0.8333, 0.8333, 0.0716], ["C", 0.6667, 1.0, 0.0716], ["C", 0.8333, 0.3333, 0.0716], ["C", 0.0, 0.6667, 0.0716], ["C", 0.0, 0.1667, 0.0716], ["Si", 0.1667, 0.5, 0.1148], ["Si", 0.3333, 0.8333, 0.1148], ["Si", 0.1667, 1.0, 0.1148], ["Si", 0.3333, 0.3333, 0.1148], ["Si", 0.5, 0.6667, 0.1148], ["Si", 0.5, 0.1667, 0.1148], ["Si", 0.6667, 0.5, 0.1148], ["Si", 0.8333, 0.8333, 0.1148], ["Si", 0.6667, 1.0, 0.1148], ["Si", 0.8333, 0.3333, 0.1148], ["Si", 0.0, 0.6667, 0.1148], ["Si", 0.0, 0.1667, 0.1148], ["C", 0.1667, 0.6667, 0.1291], ["C", 0.3333, 0.0, 0.1291], ["C", 0.1667, 0.1667, 0.1291], ["C", 0.3333, 0.5, 0.1291], ["C", 0.5, 0.8333, 0.1291], ["C", 0.5, 0.3333, 0.1291], ["C", 0.6667, 0.6667, 0.1291], ["C", 0.8333, 0.0, 0.1291], ["C", 0.6667, 0.1667, 0.1291], ["C", 0.8333, 0.5, 0.1291], ["C", 0.0, 0.8333, 0.1291], ["C", 0.0, 0.3333, 0.1291], ["Si", 0.1667, 0.6667, 0.1721], ["Si", 0.3333, 0.0, 0.1721], ["Si", 0.1667, 0.1667, 0.1721], ["Si", 0.3333, 0.5, 0.1721], ["Si", 0.5, 0.8333, 0.1721], ["Si", 0.5, 0.3333, 0.1721], ["Si", 0.6667, 0.6667, 0.1721], ["Si", 0.8333, 0.0, 0.1721], ["Si", 0.6667, 0.1667, 0.1721], ["Si", 0.8333, 0.5, 0.1721], ["Si", 0.0, 0.8333, 0.1721], ["Si", 0.0, 0.3333, 0.1721], ["C", 1.0, 0.5, 0.1864], ["C", 0.1667, 0.8333, 0.1864], ["C", 0.0, 0.0, 0.1864], ["C", 0.1667, 0.3333, 0.1864], ["C", 0.3333, 0.6667, 0.1864], ["C", 0.3333, 0.1667, 0.1864], ["C", 0.5, 0.5, 0.1864], ["C", 0.6667, 0.8333, 0.1864], ["C", 0.5, 1.0, 0.1864], ["C", 0.6667, 0.3333, 0.1864], ["C", 0.8333, 0.6667, 0.1864], ["C", 0.8333, 0.1667, 0.1864], ["Si", 1.0, 0.5, 0.2295], ["Si", 0.1667, 0.8333, 0.2295], ["Si", 0.0, 0.0, 0.2295], ["Si", 0.1667, 0.3333, 0.2295], ["Si", 0.3333, 0.6667, 0.2295], ["Si", 0.3333, 0.1667, 0.2295], ["Si", 0.5, 0.5, 0.2295], ["Si", 0.6667, 0.8333, 0.2295], ["Si", 0.5, 1.0, 0.2295], ["Si", 0.6667, 0.3333, 0.2295], ["Si", 0.8333, 0.6667, 0.2295], ["Si", 0.8333, 0.1667, 0.2295], ["C", 0.1667, 0.6667, 0.2439], ["C", 0.3333, 0.0, 0.2439], ["C", 0.1667, 0.1667, 0.2439], ["C", 0.3333, 0.5, 0.2439], ["C", 0.5, 0.8333, 0.2439], ["C", 0.5, 0.3333, 0.2439], ["C", 0.6667, 0.6667, 0.2439], ["C", 0.8333, 0.0, 0.2439], ["C", 0.6667, 0.1667, 0.2439], ["C", 0.8333, 0.5, 0.2439], ["C", 0.0, 0.8333, 0.2439], ["C", 0.0, 0.3333, 0.2439], ["H", 0.1667, 0.6667, 0.2683], ["H", 0.3333, 0.0, 0.2683], ["H", 0.1667, 0.1667, 0.2683], ["H", 0.3333, 0.5, 0.2683], ["H", 0.5, 0.8333, 0.2683], ["H", 0.5, 0.3333, 0.2683], ["H", 0.6667, 0.6667, 0.2683], ["H", 0.8333, 0.0, 0.2683], ["H", 0.6667, 0.1667, 0.2683], ["H", 0.8333, 0.5, 0.2683], ["H", 0.0, 0.8333, 0.2683], ["H", 0.0, 0.3333, 0.2683], ["O", 0.2349, 0.8266, 0.7404], ["Zr", 0.5176, 0.3328, 0.812], ["O", 0.8114, 0.1516, 0.663], ["Zr", 0.3928, 0.0378, 0.7497], ["O", 0.0082, 0.701, 0.7817], ["Zr", 0.258, 0.7471, 0.6953], ["N", 0.1618, 0.268, 0.7993], ["O", 0.6863, 0.4274, 0.7216], ["N", 0.0026, 0.5076, 0.9575], ["O", 0.8368, 0.1787, 0.9622], ["O", 0.3217, 0.1411, 0.7229], ["O", 0.644, 0.6976, 0.7149], ["Zr", 0.0143, 0.8397, 0.8728], ["O", 0.7293, 0.46, 0.7798], ["N", 0.3368, 0.1813, 0.6632], ["N", 0.5155, 0.2003, 0.8956], ["Zr", 0.6934, 0.2349, 0.8726], ["Zr", 0.1608, 0.1375, 0.6902], ["N", 0.9867, 0.7101, 0.9103], ["N", 0.5709, 0.1333, 0.7205], ["O", 0.327, 0.6713, 0.9613], ["O", 0.6832, 0.7306, 0.7773], ["N", 0.9985, 0.9983, 0.9603], ["O", 0.966, 0.158, 0.9045], ["O", 0.8453, 0.6755, 0.8473], ["Zr", 0.3214, 0.4856, 0.8685], ["O", 0.1798, 0.4879, 0.9035], ["O", 0.336, 0.3513, 0.9071], ["Hf", 0.3416, 0.0379, 0.8723], ["O", 0.8303, 0.8493, 0.8939], ["O", 0.5003, 0.4942, 0.6617], ["N", 0.788, 0.98, 0.719], ["O", 0.055, 0.5951, 0.7167], ["O", 0.5005, 0.4992, 0.8448], ["Hf", 0.1424, 0.0747, 0.8126], ["O", 0.8395, 0.673, 0.6634], ["O", 0.6939, 0.3696, 0.8383], ["O", 0.4985, 0.4991, 0.9629], ["Zr", 0.4569, 0.609, 0.6934], ["N", 0.5633, 0.8941, 0.7866], ["Hf", 0.835, 0.8435, 0.6945], ["Zr", 0.1658, 0.148, 0.9333], ["O", 0.9869, 0.9975, 0.6609], ["O", 0.1688, 0.9071, 0.8414], ["N", 0.6677, 0.5307, 0.91], ["O", 0.9995, 0.4928, 0.6627], ["Zr", 0.3618, 0.5289, 0.9365], ["O", 0.4724, 0.4559, 0.7837], ["Zr", 0.4978, 0.6903, 0.8019], ["Zr", 0.2693, 0.3962, 0.7582], ["Zr", 0.8782, 0.5574, 0.8137], ["O", 0.5112, 0.0058, 0.963], ["O", 0.2563, 0.5488, 0.7124], ["Zr", 0.138, 0.6051, 0.7672], ["O", 0.4666, 0.8201, 0.7075], ["O", 0.3558, 0.6558, 0.8413], ["N", 0.3385, 0.1841, 0.959], ["Hf", 0.98, 0.29, 0.8025], ["O", 0.1256, 0.2539, 0.7219], ["N", 0.1677, 0.3401, 0.958], ["N", 0.1784, 0.8519, 0.9618], ["N", 0.4378, 0.4354, 0.7229], ["Hf", 0.8391, 0.0284, 0.8673], ["O", 0.6698, 0.3494, 0.9612], ["O", 0.3447, 0.1857, 0.8352], ["O", 0.6588, 0.835, 0.8489], ["O", 0.8271, 0.6528, 0.9657], ["Zr", 0.4936, 0.2918, 0.6957], ["O", 0.1449, 0.314, 0.6636], ["Zr", 0.0556, 0.381, 0.7016], ["O", 0.3305, 0.6582, 0.6601], ["O", 0.0458, 0.9458, 0.7121], ["Hf", 0.6443, 0.0183, 0.693], ["Hf", 0.6313, 0.0791, 0.8079], ["O", 0.9866, 0.0037, 0.8451], ["Zr", 0.6688, 0.0099, 0.9407], ["N", 0.5346, 0.1781, 0.7838], ["Hf", 0.8419, 0.5218, 0.9306], ["Zr", 0.6344, 0.5582, 0.7478], ["Zr", 0.5071, 0.3247, 0.9294], ["Hf", 0.7677, 0.9516, 0.7638], ["O", 0.1686, 0.0324, 0.8958], ["N", 0.0242, 0.495, 0.8107], ["N", 0.3233, 0.6018, 0.7749], ["Zr", 0.0089, 0.342, 0.9295], ["O", 0.8668, 0.6963, 0.7263], ["O", 0.8414, 0.3566, 0.9045], ["O", 0.4953, 0.9916, 0.6607], ["O", 0.1738, 0.8188, 0.663], ["O", 0.5099, 0.0297, 0.8476], ["Hf", 0.0416, 0.861, 0.7532], ["Zr", 0.8521, 0.818, 0.9392], ["O", 0.2202, 0.011, 0.7778], ["O", 0.6675, 0.8313, 0.6627], ["Zr", 0.6617, 0.6431, 0.8741], ["O", 0.8557, 0.3339, 0.7128], ["N", 0.6774, 0.8389, 0.9585], ["Zr", 0.1828, 0.732, 0.9315], ["N", 0.4689, 0.6463, 0.8951], ["N", 0.8204, 0.1738, 0.8395], ["O", 0.9587, 0.9634, 0.7781], ["O", 0.6748, 0.3563, 0.6635], ["Hf", 0.7221, 0.2811, 0.7499], ["O", 0.0602, 0.3978, 0.7562], ["Zr", 0.4697, 0.8272, 0.8714], ["N", 0.3212, 0.8548, 0.8938], ["O", 0.6619, 0.016, 0.8944], ["N", 0.8013, 0.1662, 0.775], ["Zr", 0.8637, 0.5315, 0.6939]]}, "structure_after_r2scan": {"lattice_angstrom": [[9.228, 5.328, 0.0], [-9.228, 5.328, 0.0], [0.0, 0.0, 43.882]], "sites_fractional": [["Si", 1.0, 0.4964, 0.6246], ["Si", 0.1678, 0.8305, 0.6255], ["Si", 0.996, 0.9975, 0.6232], ["Si", 0.1612, 0.3275, 0.6253], ["Si", 0.3322, 0.6635, 0.6227], ["Si", 0.3332, 0.1667, 0.6247], ["Si", 0.4989, 0.4961, 0.624], ["Si", 0.6649, 0.8312, 0.6246], ["Si", 0.4973, 0.9979, 0.6241], ["Si", 0.6667, 0.3343, 0.6255], ["Si", 0.8333, 0.6657, 0.6248], ["Si", 0.8274, 0.1619, 0.6258], ["C", 0.1651, 0.6638, 0.6101], ["C", 0.331, 0.9981, 0.6105], ["C", 0.1643, 0.1643, 0.6103], ["C", 0.3304, 0.4947, 0.6105], ["C", 0.4993, 0.8313, 0.6098], ["C", 0.5007, 0.3321, 0.61], ["C", 0.6663, 0.665, 0.6107], ["C", 0.83, 0.9978, 0.61], ["C", 0.6647, 0.1667, 0.6107], ["C", 0.8342, 0.4997, 0.611], ["C", 0.0002, 0.8315, 0.6109], ["C", 0.9964, 0.329, 0.611], ["Si", 0.1661, 0.6662, 0.5671], ["Si", 0.3327, 0.9996, 0.5674], ["Si", 0.1663, 0.1665, 0.5672], ["Si", 0.3324, 0.4984, 0.5672], ["Si", 0.5003, 0.8331, 0.567], ["Si", 0.5003, 0.3329, 0.5672], ["Si", 0.6668, 0.6665, 0.5673], ["Si", 0.8323, 0.9997, 0.5672], ["Si", 0.6664, 0.167, 0.5676], ["Si", 0.8334, 0.4998, 0.5675], ["Si", 0.0003, 0.8328, 0.5674], ["Si", 0.9991, 0.3322, 0.5675], ["C", 0.1667, 0.5, 0.5529], ["C", 0.3333, 0.8333, 0.5529], ["C", 0.1667, 1.0, 0.5529], ["C", 0.3333, 0.3333, 0.5529], ["C", 0.5, 0.6667, 0.5529], ["C", 0.5, 0.1667, 0.5529], ["C", 0.6667, 0.5, 0.5529], ["C", 0.8333, 0.8333, 0.5529], ["C", 0.6667, 1.0, 0.5529], ["C", 0.8333, 0.3333, 0.5529], ["C", 0.0, 0.6667, 0.5529], ["C", 0.0, 0.1667, 0.5529], ["Si", 0.1667, 0.5, 0.5097], ["Si", 0.3333, 0.8333, 0.5097], ["Si", 0.1667, 1.0, 0.5097], ["Si", 0.3333, 0.3333, 0.5097], ["Si", 0.5, 0.6667, 0.5097], ["Si", 0.5, 0.1667, 0.5097], ["Si", 0.6667, 0.5, 0.5097], ["Si", 0.8333, 0.8333, 0.5097], ["Si", 0.6667, 1.0, 0.5097], ["Si", 0.8333, 0.3333, 0.5097], ["Si", 0.0, 0.6667, 0.5097], ["Si", 0.0, 0.1667, 0.5097], ["C", 0.1667, 0.6667, 0.4954], ["C", 0.3333, 0.0, 0.4954], ["C", 0.1667, 0.1667, 0.4954], ["C", 0.3333, 0.5, 0.4954], ["C", 0.5, 0.8333, 0.4954], ["C", 0.5, 0.3333, 0.4954], ["C", 0.6667, 0.6667, 0.4954], ["C", 0.8333, 0.0, 0.4954], ["C", 0.6667, 0.1667, 0.4954], ["C", 0.8333, 0.5, 0.4954], ["C", 0.0, 0.8333, 0.4954], ["C", 0.0, 0.3333, 0.4954], ["Si", 0.1667, 0.6667, 0.4523], ["Si", 0.3333, 0.0, 0.4523], ["Si", 0.1667, 0.1667, 0.4523], ["Si", 0.3333, 0.5, 0.4523], ["Si", 0.5, 0.8333, 0.4523], ["Si", 0.5, 0.3333, 0.4523], ["Si", 0.6667, 0.6667, 0.4523], ["Si", 0.8333, 0.0, 0.4523], ["Si", 0.6667, 0.1667, 0.4523], ["Si", 0.8333, 0.5, 0.4523], ["Si", 0.0, 0.8333, 0.4523], ["Si", 0.0, 0.3333, 0.4523], ["C", 1.0, 0.5, 0.4381], ["C", 0.1667, 0.8333, 0.4381], ["C", 0.0, 0.0, 0.4381], ["C", 0.1667, 0.3333, 0.4381], ["C", 0.3333, 0.6667, 0.4381], ["C", 0.3333, 0.1667, 0.4381], ["C", 0.5, 0.5, 0.4381], ["C", 0.6667, 0.8333, 0.4381], ["C", 0.5, 1.0, 0.4381], ["C", 0.6667, 0.3333, 0.4381], ["C", 0.8333, 0.6667, 0.4381], ["C", 0.8333, 0.1667, 0.4381], ["Si", 1.0, 0.5, 0.395], ["Si", 0.1667, 0.8333, 0.395], ["Si", 0.0, 0.0, 0.395], ["Si", 0.1667, 0.3333, 0.395], ["Si", 0.3333, 0.6667, 0.395], ["Si", 0.3333, 0.1667, 0.395], ["Si", 0.5, 0.5, 0.395], ["Si", 0.6667, 0.8333, 0.395], ["Si", 0.5, 1.0, 0.395], ["Si", 0.6667, 0.3333, 0.395], ["Si", 0.8333, 0.6667, 0.395], ["Si", 0.8333, 0.1667, 0.395], ["C", 0.1667, 0.6667, 0.3806], ["C", 0.3333, 0.0, 0.3806], ["C", 0.1667, 0.1667, 0.3806], ["C", 0.3333, 0.5, 0.3806], ["C", 0.5, 0.8333, 0.3806], ["C", 0.5, 0.3333, 0.3806], ["C", 0.6667, 0.6667, 0.3806], ["C", 0.8333, 0.0, 0.3806], ["C", 0.6667, 0.1667, 0.3806], ["C", 0.8333, 0.5, 0.3806], ["C", 0.0, 0.8333, 0.3806], ["C", 0.0, 0.3333, 0.3806], ["H", 0.1667, 0.6667, 0.3562], ["H", 0.3333, 0.0, 0.3562], ["H", 0.1667, 0.1667, 0.3562], ["H", 0.3333, 0.5, 0.3562], ["H", 0.5, 0.8333, 0.3562], ["H", 0.5, 0.3333, 0.3562], ["H", 0.6667, 0.6667, 0.3562], ["H", 0.8333, 0.0, 0.3562], ["H", 0.6667, 0.1667, 0.3562], ["H", 0.8333, 0.5, 0.3562], ["H", 0.0, 0.8333, 0.3562], ["H", 0.0, 0.3333, 0.3562], ["Si", 0.0036, 0.504, 0.9975], ["Si", 0.1693, 0.8385, 0.9994], ["Si", 0.0006, 0.9999, 0.9996], ["Si", 0.1675, 0.3335, 0.9982], ["Si", 0.3318, 0.6698, 0.0003], ["Si", 0.335, 0.1691, 0.9983], ["Si", 0.5015, 0.5003, 0.001], ["Si", 0.667, 0.8354, 0.9994], ["Si", 0.4977, 0.0022, 0.0012], ["Si", 0.668, 0.3368, 0.9995], ["Si", 0.8358, 0.6657, 0.003], ["Si", 0.8358, 0.1707, 0.0007], ["C", 0.1667, 0.6685, 0.0141], ["C", 0.3348, 0.0045, 0.0147], ["C", 0.1674, 0.1679, 0.0135], ["C", 0.3338, 0.5019, 0.0135], ["C", 0.5, 0.8346, 0.0139], ["C", 0.5016, 0.3347, 0.0142], ["C", 0.6676, 0.6686, 0.0143], ["C", 0.8337, 0.0022, 0.0139], ["C", 0.6679, 0.1695, 0.0139], ["C", 0.8357, 0.499, 0.0144], ["C", 0.0005, 0.8347, 0.015], ["C", 0.0025, 0.3365, 0.0132], ["Si", 0.1662, 0.6666, 0.057], ["Si", 0.3334, 0.001, 0.0573], ["Si", 0.1667, 0.1668, 0.0568], ["Si", 0.3327, 0.4998, 0.0571], ["Si", 0.4998, 0.8332, 0.0573], ["Si", 0.5001, 0.333, 0.0572], ["Si", 0.6665, 0.6673, 0.0575], ["Si", 0.8335, 0.0003, 0.0572], ["Si", 0.6668, 0.1675, 0.0573], ["Si", 0.8341, 0.4993, 0.0574], ["Si", 0.0006, 0.8339, 0.0575], ["Si", 0.0007, 0.3341, 0.0568], ["C", 0.1667, 0.5, 0.0716], ["C", 0.3333, 0.8333, 0.0716], ["C", 0.1667, 1.0, 0.0716], ["C", 0.3333, 0.3333, 0.0716], ["C", 0.5, 0.6667, 0.0716], ["C", 0.5, 0.1667, 0.0716], ["C", 0.6667, 0.5, 0.0716], ["C", 0.8333, 0.8333, 0.0716], ["C", 0.6667, 1.0, 0.0716], ["C", 0.8333, 0.3333, 0.0716], ["C", 0.0, 0.6667, 0.0716], ["C", 0.0, 0.1667, 0.0716], ["Si", 0.1667, 0.5, 0.1148], ["Si", 0.3333, 0.8333, 0.1148], ["Si", 0.1667, 1.0, 0.1148], ["Si", 0.3333, 0.3333, 0.1148], ["Si", 0.5, 0.6667, 0.1148], ["Si", 0.5, 0.1667, 0.1148], ["Si", 0.6667, 0.5, 0.1148], ["Si", 0.8333, 0.8333, 0.1148], ["Si", 0.6667, 1.0, 0.1148], ["Si", 0.8333, 0.3333, 0.1148], ["Si", 0.0, 0.6667, 0.1148], ["Si", 0.0, 0.1667, 0.1148], ["C", 0.1667, 0.6667, 0.1291], ["C", 0.3333, 0.0, 0.1291], ["C", 0.1667, 0.1667, 0.1291], ["C", 0.3333, 0.5, 0.1291], ["C", 0.5, 0.8333, 0.1291], ["C", 0.5, 0.3333, 0.1291], ["C", 0.6667, 0.6667, 0.1291], ["C", 0.8333, 0.0, 0.1291], ["C", 0.6667, 0.1667, 0.1291], ["C", 0.8333, 0.5, 0.1291], ["C", 0.0, 0.8333, 0.1291], ["C", 0.0, 0.3333, 0.1291], ["Si", 0.1667, 0.6667, 0.1721], ["Si", 0.3333, 0.0, 0.1721], ["Si", 0.1667, 0.1667, 0.1721], ["Si", 0.3333, 0.5, 0.1721], ["Si", 0.5, 0.8333, 0.1721], ["Si", 0.5, 0.3333, 0.1721], ["Si", 0.6667, 0.6667, 0.1721], ["Si", 0.8333, 0.0, 0.1721], ["Si", 0.6667, 0.1667, 0.1721], ["Si", 0.8333, 0.5, 0.1721], ["Si", 0.0, 0.8333, 0.1721], ["Si", 0.0, 0.3333, 0.1721], ["C", 1.0, 0.5, 0.1864], ["C", 0.1667, 0.8333, 0.1864], ["C", 0.0, 0.0, 0.1864], ["C", 0.1667, 0.3333, 0.1864], ["C", 0.3333, 0.6667, 0.1864], ["C", 0.3333, 0.1667, 0.1864], ["C", 0.5, 0.5, 0.1864], ["C", 0.6667, 0.8333, 0.1864], ["C", 0.5, 1.0, 0.1864], ["C", 0.6667, 0.3333, 0.1864], ["C", 0.8333, 0.6667, 0.1864], ["C", 0.8333, 0.1667, 0.1864], ["Si", 1.0, 0.5, 0.2295], ["Si", 0.1667, 0.8333, 0.2295], ["Si", 0.0, 0.0, 0.2295], ["Si", 0.1667, 0.3333, 0.2295], ["Si", 0.3333, 0.6667, 0.2295], ["Si", 0.3333, 0.1667, 0.2295], ["Si", 0.5, 0.5, 0.2295], ["Si", 0.6667, 0.8333, 0.2295], ["Si", 0.5, 1.0, 0.2295], ["Si", 0.6667, 0.3333, 0.2295], ["Si", 0.8333, 0.6667, 0.2295], ["Si", 0.8333, 0.1667, 0.2295], ["C", 0.1667, 0.6667, 0.2439], ["C", 0.3333, 0.0, 0.2439], ["C", 0.1667, 0.1667, 0.2439], ["C", 0.3333, 0.5, 0.2439], ["C", 0.5, 0.8333, 0.2439], ["C", 0.5, 0.3333, 0.2439], ["C", 0.6667, 0.6667, 0.2439], ["C", 0.8333, 0.0, 0.2439], ["C", 0.6667, 0.1667, 0.2439], ["C", 0.8333, 0.5, 0.2439], ["C", 0.0, 0.8333, 0.2439], ["C", 0.0, 0.3333, 0.2439], ["H", 0.1667, 0.6667, 0.2683], ["H", 0.3333, 0.0, 0.2683], ["H", 0.1667, 0.1667, 0.2683], ["H", 0.3333, 0.5, 0.2683], ["H", 0.5, 0.8333, 0.2683], ["H", 0.5, 0.3333, 0.2683], ["H", 0.6667, 0.6667, 0.2683], ["H", 0.8333, 0.0, 0.2683], ["H", 0.6667, 0.1667, 0.2683], ["H", 0.8333, 0.5, 0.2683], ["H", 0.0, 0.8333, 0.2683], ["H", 0.0, 0.3333, 0.2683], ["O", 0.2325, 0.8223, 0.7399], ["Zr", 0.5177, 0.3276, 0.8118], ["O", 0.8126, 0.1501, 0.6629], ["Zr", 0.3922, 0.0329, 0.7493], ["O", 0.0055, 0.6947, 0.7809], ["Zr", 0.2553, 0.7415, 0.6948], ["N", 0.1621, 0.2629, 0.7993], ["O", 0.6851, 0.4231, 0.7214], ["N", 0.0048, 0.5047, 0.9577], ["O", 0.8328, 0.1734, 0.9619], ["O", 0.3213, 0.1387, 0.723], ["O", 0.6435, 0.6929, 0.7144], ["Zr", 0.0179, 0.8324, 0.8728], ["O", 0.7265, 0.4535, 0.7796], ["N", 0.3366, 0.1784, 0.6633], ["N", 0.5214, 0.1983, 0.896], ["Zr", 0.6988, 0.2334, 0.8726], ["Zr", 0.1597, 0.1335, 0.6898], ["N", 0.9974, 0.6992, 0.9087], ["N", 0.5707, 0.1311, 0.7204], ["O", 0.3283, 0.6675, 0.9618], ["O", 0.6817, 0.7247, 0.777], ["N", 0.994, 0.991, 0.9601], ["O", 0.9764, 0.157, 0.9042], ["O", 0.8471, 0.6711, 0.8472], ["Zr", 0.3243, 0.4816, 0.8687], ["O", 0.1832, 0.4855, 0.9041], ["O", 0.3381, 0.3464, 0.9077], ["Hf", 0.3467, 0.0338, 0.8731], ["O", 0.8355, 0.8447, 0.8943], ["O", 0.4996, 0.4943, 0.6614], ["N", 0.7878, 0.9758, 0.719], ["O", 0.0531, 0.5892, 0.7166], ["O", 0.5029, 0.4977, 0.8444], ["Hf", 0.1448, 0.0708, 0.8125], ["O", 0.8386, 0.6697, 0.6632], ["O", 0.6943, 0.3643, 0.8381], ["O", 0.4993, 0.4984, 0.9631], ["Zr", 0.4566, 0.6071, 0.693], ["N", 0.5638, 0.8868, 0.7877], ["Hf", 0.835, 0.8397, 0.6941], ["Zr", 0.1655, 0.1392, 0.9335], ["O", 0.9869, 0.9943, 0.6609], ["O", 0.1751, 0.8998, 0.8424], ["N", 0.6716, 0.5305, 0.9106], ["O", 0.0012, 0.4922, 0.6626], ["Zr", 0.362, 0.526, 0.9366], ["O", 0.4706, 0.4495, 0.7834], ["Zr", 0.496, 0.6796, 0.8018], ["Zr", 0.2682, 0.3908, 0.7575], ["Zr", 0.8776, 0.5532, 0.8132], ["O", 0.5053, 0.0051, 0.9636], ["O", 0.2545, 0.544, 0.7119], ["Zr", 0.136, 0.5993, 0.7667], ["O", 0.4649, 0.8171, 0.7074], ["O", 0.3562, 0.6505, 0.8416], ["N", 0.3393, 0.1829, 0.9593], ["Hf", 0.9798, 0.284, 0.8022], ["O", 0.1241, 0.2495, 0.7214], ["N", 0.1686, 0.3358, 0.9582], ["N", 0.1794, 0.8495, 0.9618], ["N", 0.4361, 0.431, 0.7226], ["Hf", 0.8468, 0.0274, 0.8675], ["O", 0.67, 0.3476, 0.9614], ["O", 0.3456, 0.1814, 0.8353], ["O", 0.6647, 0.8316, 0.85], ["O", 0.8317, 0.6553, 0.9652], ["Zr", 0.4935, 0.2866, 0.6956], ["O", 0.1444, 0.3107, 0.6633], ["Zr", 0.0532, 0.3755, 0.701], ["O", 0.3297, 0.6562, 0.66], ["O", 0.044, 0.944, 0.7123], ["Hf", 0.6448, 0.016, 0.6927], ["Hf", 0.6304, 0.0728, 0.808], ["O", 0.9917, 0.9991, 0.8453], ["Zr", 0.6597, 0.0106, 0.9403], ["N", 0.5345, 0.1708, 0.7836], ["Hf", 0.8473, 0.5213, 0.9304], ["Zr", 0.6339, 0.5543, 0.7474], ["Zr", 0.5095, 0.3233, 0.9295], ["Hf", 0.7674, 0.9465, 0.7638], ["O", 0.1726, 0.0245, 0.8965], ["N", 0.0217, 0.4884, 0.8096], ["N", 0.3231, 0.5966, 0.7744], ["Zr", 0.0111, 0.3371, 0.9298], ["O", 0.8669, 0.6928, 0.7257], ["O", 0.8439, 0.3527, 0.9051], ["O", 0.4964, 0.9914, 0.6608], ["O", 0.1738, 0.8175, 0.663], ["O", 0.514, 0.0267, 0.8482], ["Hf", 0.0419, 0.8571, 0.7528], ["Zr", 0.837, 0.8138, 0.9397], ["O", 0.2201, 0.0058, 0.7777], ["O", 0.6671, 0.8297, 0.6627], ["Zr", 0.6656, 0.6398, 0.8737], ["O", 0.8542, 0.3293, 0.7127], ["N", 0.6734, 0.8427, 0.959], ["Zr", 0.1893, 0.7316, 0.9316], ["N", 0.4721, 0.6416, 0.8952], ["N", 0.8244, 0.1701, 0.8395], ["O", 0.9571, 0.9567, 0.778], ["O", 0.6745, 0.3542, 0.6633], ["Hf", 0.7222, 0.2767, 0.7499], ["O", 0.0605, 0.3921, 0.756], ["Zr", 0.4757, 0.823, 0.8711], ["N", 0.3368, 0.8575, 0.8956], ["O", 0.6702, 0.0156, 0.8944], ["N", 0.8001, 0.1601, 0.775], ["Zr", 0.8624, 0.5274, 0.6937]]}, "definitions": "The barrier for holes is the channel's valence edge less the insulator's, and that for electrons is the insulator's conduction edge less the channel's. By our own rule, the glass's valence edge passes over one filled level for every 20 anions, which in oxides usually puts it 0.2 to 0.7 eV under the highest, and with nitrogen can put it further. Its conduction edge passes over up to as many empty levels that are spread over fewer than ten atoms.", "run_times": ["r²SCAN and HSE06 on the channel's crystal (8 atoms): 8 s on 16 vCPUs (Intel Xeon).", "melt, quench and vibrations of the glass with PET-MAD, 6 runs (101 atoms): 1,932 to 2,300 s each on 4 vCPUs (AMD EPYC).", "r²SCAN relaxation of the glass in the DFT code, 6 runs (101 atoms): 90 to 422 s each on 16 vCPUs (AMD EPYC, Intel Xeon).", "levels of the glass in the DFT code, once with HSE06 and twice with dielectric-dependent PBE0, 6 runs (101 atoms): 323 to 860 s each on 16 vCPUs (AMD EPYC, Intel Xeon).", "melt and quench of the insulator on the channel with PET-MAD, 10 runs (277 atoms): 632 to 1,728 s each on 16 vCPUs (AMD EPYC, Intel Xeon).", "r²SCAN relaxation of the stack in the DFT code, 10 runs (373 atoms): 204 to 708 s each on 16 vCPUs (AMD EPYC, Intel Xeon)."]}